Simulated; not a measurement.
{"formula": "Ni3Cu2Si2", "space_group": "R-3m", "property": "optical response and colour of a metal", "method": {"name": "r²SCAN", "program": "dft", "known_error": "In our tests on 21 metals, its reflectance near 633 nm missed the measured one by 4 percentage points in the median, but by 19 to 28 in copper, TiN and AuAl₂, and in an earlier test by 38 in VN."}, "notes": ["The spectrum is that of independent particles, without local fields or spin–orbit coupling. The free electrons' damping isn't calculated, but taken as 0.1 eV. The transitions between bands are smeared by 0.1 eV, and their lifetimes, which would smooth peaks and dips, are left out.", "A reflectance is a flat surface's at normal incidence, and the colour is that of its mirror reflection in daylight. They and ε are means over polarisations. The film is free-standing and has that mean ε, and the sunlight is AM1.5G. The sphere is far smaller than the wavelength, and a value for a range is a mean over photon energy.", "r²SCAN puts the filled d bands of Cu too high, so any transitions from them begin too low, in a true metal by some tenths of an eV.", "The lowest plasmon is taken as the first energy at which ε₁ rises through zero with an ε₂ under 2, or under 5 if that zero is sharp. The strongest peak of energy loss can lie far higher. Over 8 eV ε₁ often grazes zero, so the plasmon can be many eV wide, and another zero could have counted. Its energy hasn't been tested against measurement."], "structure": {"cell": {"a": 3.864, "c": 18.502}, "sites": [["Ni", "3a", 0, 0, 0], ["Ni", "6c", 0, 0, 0.2708], ["Cu", "6c", 0, 0, 0.1338], ["Si", "6c", 0, 0, 0.4012]], "relaxed_in": "r²SCAN", "starting_structure": "a calculated one from the Alexandria database"}, "values": {"unscreened_plasma_energy_of_free_electrons_eV": 5.7, "least_unscreened_plasma_energy_over_polarisations_eV": 4.3, "polarisation_of_plasmon_and_onset": "across c", "lowest_plasmon_eV": 17.94, "interband_onset_eV": null, "reflectance_percent": {"450 nm": 44, "550 nm": 51, "633 nm": 50, "650 nm": 52}, "permittivity_at_633_nm": {"ε1": -1.8, "ε2": 13}, "interband_ε2": {"0.5 eV": 33, "0.75 eV": 34, "1 eV": 30, "1.25 eV": 24, "1.5 eV": 15, "2 eV": 12, "3 eV": 9.1, "5 eV": 8.7}, "plasmonic_quality_−ε1/ε2_at_633_nm": 0.14, "colour_CIELAB": {"L*": 76, "a*": -3, "b*": 6, "C*": 7}, "sunlight_absorbed_by_an_opaque_piece_percent": 39, "daylight_through_a_10_nm_film_percent": 33, "width_of_hyperbolic_range_eV": 0.0, "absorption_of_a_small_sphere_in_water_um2_per_um3": {"400 to 700 nm": 22, "700 to 1350 nm": 5.7}, "mean_interband_ε2_from_800_to_2500_nm": 28}, "ground_state": {"method": "r²SCAN", "program": "dft", "energy_above_hull_meV_per_atom": 67, "magnetic_order": "none"}, "notes_on_the_results": {"notes": ["The free electrons' plasma energy is 5.70 eV (6.3 across c and 4.3 along c). The plasmon is given for light polarised across c, where the crystal conducts best. That polarisation's ε₁ first rises through zero at 3.18 eV, but with an ε₂ of 8.2 that is too damped to count as a plasmon. The lowest zero that is sharp, or has little loss, is the plasmon at 17.94 eV.", "For light polarised across c, the ε₂ of the transitions between bands is already over 1 at 0.3 eV, the lowest energy that is looked at, so no onset is given. A clear window, in which it stays under 1 just above the plasmon, is looked for only where the plasmon lies under 5 eV.", "At 633 nm, by axis, ε is −4.5 + 12i across c and 3.6 + 13i along c. Depending on the polarisation, it reflects 55% across c and 42% along c, a contrast of 12 points by the unrounded values.", "The absorption of a small sphere of it in water has no strong, clear peak between 0.5 and 5 eV, but rises to 44 μm² per μm³ by 5 eV. The sphere's plasmon needs ε₁ near −3.5 and a small ε₂.", "From 1.74 eV to 3.17 eV, ε₁ is negative for one polarisation and positive for another, and that is the widest of several such stretches. But to count as hyperbolic it has to be larger in size than ε₂ in both, and no such range is 0.05 eV wide. Within that stretch it comes nearest at 2.01 eV, where ε is −4.0 + 13i across c and 4.1 + 13i along c."]}, "run_times": {"this_property": ["r²SCAN single point with independent-particle optics (7 atoms, 864 k-points, 93 bands, k·p interpolation between the k-points): 40 s on 4 vCPUs (AMD EPYC)."]}}